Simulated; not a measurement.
{"formula": "Ba2CrWO6", "space_group": "I4/mmm", "property": "refractive index and optical absorption", "method": {"name": "r²SCAN+U by independent particles, moved to HSE06's gap, without excitons, local fields, phonons or spin–orbit coupling", "program": "dft", "known_error": "We have no test on magnets, and in our tests on 54 other crystals with direct gaps over 1.2 eV, it missed the refractive index measured below the gap by 3% on average."}, "notes": ["In a magnet one shift for all transitions is crude, and those within an ion's own shell, which colour many such crystals, are missing. If p, d or f levels of W form a band edge, spin–orbit coupling mixes them, which can brighten a weak or forbidden transition, though not one that parity forbids, and can shrink the spread between polarisations.", "The onsets share the error of HSE06's gap. In our tests on 44 magnetic insulators of 3d metals, HSE06 missed the measured gap, mostly an edge of absorption, by 0.7 eV on average, and was usually too wide.", "The remaining notes are on the crystal's structure and ground state.", "In our tests on oxides, the gap in r²SCAN with a U missed measured ones by 0.5 eV on average, and was about as often too wide as too narrow.", "r²SCAN+U can choose the wrong magnetic order, or give one to a crystal that really has none."], "caution": "Some of these results are doubtful; see the notes after them.", "structure": {"cell": {"a": 5.611, "c": 8.773}, "sites": [["Ba", "4d", 0, 0.5, 0.25], ["Cr", "2a", 0, 0, 0], ["W", "2b", 0, 0, 0.5], ["O", "4e", 0, 0, 0.2809], ["O", "8h", 0.2566, 0.2566, 0]], "relaxed_in": "r²SCAN+U (U = 1 eV on Cr and 3 eV on W)", "starting_structure": "a calculated one from the Alexandria database"}, "values": {"refractive_index_at_long_wavelengths": 2.24, "electronic_permittivity": 5.0, "refractive_index_at_589_nm": 2.38, "refractive_index_at_589_nm_by_polarisation": {"across c": 2.41, "along c": 2.3}, "birefringence_at_long_wavelengths": 0.105, "birefringence_at_589_nm": 0.124, "abbe_number": null, "onset_of_direct_absorption_at_1_per_μm_eV": 2.28, "onset_above_band_gap_eV": 0.58, "onset_of_direct_absorption_at_10_per_μm_eV": 3.37, "direct_absorption_at_589_nm_per_μm": 0, "efficiency_of_an_ideal_solar_cell_0.5_μm_thick_by_direct_absorption_percent": 7.5}, "ground_state": {"method": "r²SCAN+U", "program": "dft", "energy_above_hull_meV_per_atom": 55, "magnetic_order": "antiferromagnetic"}, "notes_on_the_results": {"notes": ["Every transition is moved up by 1.05 eV, which makes the least direct gap 2.23 eV, as in HSE06. The band gap in HSE06 is 1.71 eV, and without phonons nothing is absorbed between the two.", "The transition across r²SCAN+U's least direct gap is weak: its Kane energy 2|p|²/m is 0.07 eV, as a mean over polarisations (0.01 across c and 0.19 along c). The first transition at that point whose mean Kane energy is 1 eV or more lies 1.21 eV higher.", "Some polarisation reaches 1 per μm at 2.24 eV, but from 2.66 to 3.12 eV none does, and only at 3.30 eV do they all. By axis, it is first reached at 3.15 eV across c and 2.24 eV along c. In between, the strongest absorption falls back to 0.33 per μm, at 2.90 eV.", "Up to 9 eV, the mean ε₂, smoothed, has peaks of 0.28 at 2.4 eV, 6.8 at 3.8 eV and 7.9 at 6.1 eV.", "The mean index rises by 0.0787 from 656 to 486 nm, for an Abbe number of 17.5, which doesn't count, since the crystal absorbs at or near those wavelengths.", "Sunlight (AM1.5G) offers 22.2 mA/cm² above the band gap of 1.71 eV, of which a film 500 nm thick on a mirror, with no reflection at its front, absorbs 5.9 by direct transitions. With only the radiative loss of a perfect absorber with that gap, a film's efficiency would be 7.5%. With so indirect a gap a real film also absorbs with a phonon's help, as silicon does, and could be far more efficient.", "The order of its spins splits polarisations that the given structure makes alike, so the spread of the onsets is unsure, and the birefringence may owe something to that order.", "A weaker band lies below the main absorption, and the onset at 1 per μm may be either's.", "The remaining notes are on the crystal's structure and ground state.", "The lowest calculated mixture of competing phases rests on the fitted energy of W, with which that metal's compounds are usually off by 0.1 eV for each of its atoms, and seldom by over 0.3. Alloys and other metal-rich compounds of W are left out in r²SCAN+U, and one of them might lower the mixture."]}, "run_times": {"this_property": ["HSE06 single point with band energies (20 atoms, 32 k-points, bands at 1 k-point, spin-polarised): 63 s on 16 vCPUs (AMD EPYC).", "r²SCAN+U single point with independent-particle optics, 2 runs (20 atoms, 216 k-points, spin-polarised): 63 s (1 k-point for the optics, 66 empty bands) and 24 min (100 empty bands) on 16 vCPUs (AMD EPYC).", "Together these used 7.1 vCPU-hours."]}}